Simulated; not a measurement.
{"series": "ScCp3* + H* → ScCp2* + CpH* (CpH is cyclopentadiene, C5H6) (Cp is cyclopentadienyl, C5H5), on the clean faces of conductors", "what_changes": "the face", "about": "These values are gathered from the members' own records, and the series may have further members that aren't given here. A pair of members is compared in the methods that have both. The methods disagree on it if two put it in opposite orders, each by more than any stated margin, and it's otherwise too close to tell if one is within that margin. Signs are counted likewise. A percentage is null where the mean size is within the margin. Agreement between methods doesn't show that they're right.", "quantities": [{"quantity": "the reaction's energy, in eV", "methods_and_checks": ["Plane-wave PAW DFT. rev-vdW-DF2 made the structures and vibrations, from starts that learned potentials proposed, and r²SCAN+rVV10, optB88-vdW and RPBE are single points on those structures. optB88-vdW is close kin to rev-vdW-DF2, so their agreement shows little, and RPBE has no dispersion, so it binds large fragments too weakly. A star marks what is adsorbed. Each fragment is alone in its cell on a clean face, where a film that grows is crowded and rough. Energies are electronic, with no zero-point energy unless they say so. Against 9 binding energies of H, O and small molecules on Ru, Rh and Ir, derived from measurements, the mean absolute error was 0.33 eV (29% of the mean size) in rev-vdW-DF2, 0.49 (43%) in r²SCAN+rVV10, 0.33 (29%) in optB88-vdW and 0.29 (25%) in RPBE. In rev-vdW-DF2, all of them were too strong. RPBE's error is mostly that of NH₃ and two alkanes, which it binds too weakly or not at all. In rev-vdW-DF2, 7 differences between them of over 0.2 eV (0.61 on average) were 25% off, and 100% had the right sign. So rev-vdW-DF2 missed our pass mark (0.2 eV and 25%, with differences under 50% off and 85% right in sign). Trends between faces are barely tested. No measured case had a halogen, a precursor or a large ligand, or was on Mo or a compound. In all 26 whole reactions that were checked against tabulated enthalpies (of metal halides, carbonyls and RuO₄), all four methods put the way from the gaseous precursor to the film too far uphill, by a mean 1.6 to 1.9 eV a molecule (47% to 57% of the mean size). Their spread doesn't show this error, and how it's shared among the steps is unknown."], "members": [{"member": "Al₃Sc(111)", "note": "ScCp3* is taken as it lands from the gas, with no full bond from its Sc to the slab. A form with one may be much lower, and may be the one in which it lands on another face.", "rev-vdW-DF2": -0.03, "r²SCAN+rVV10": 0.03, "optB88-vdW": 0.1, "RPBE": 0.59}, {"member": "ScSi(010)", "note": "ScCp3* is taken as it lands from the gas, with no full bond from its Sc to the slab. A form with one may be much lower, and may be the one in which it lands on another face. ScCp3* has a ring that lies on the slab, and holds its Sc by only one carbon, so it's well on the way to splitting.", "rev-vdW-DF2": -0.12, "r²SCAN+rVV10": -0.08, "optB88-vdW": -0.02, "RPBE": 0.08}]}, {"quantity": "the barrier, as the rise from the reactants to the highest of them, the top and the products, in eV"}]}